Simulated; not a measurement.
{"formula": "Ba4TiAs4", "space_group": "P4_2/nmc", "property": "relaxed structure and formation energy", "method": {"name": "r²SCAN+rVV10", "program": "dft"}, "notes": ["A learned potential took the relaxation's first steps, and DFT finished it. No distortion of lower symmetry was looked for, except any that an order of spins or orbitals brings, so the crystal may be unstable against one.", "The hull is built from a list of measured and predicted phases of these elements, in the same method. Most of those were relaxed by a learned potential and then loosely by DFT, which in a few left the potential's cell as it was.", "In our tests the cohesive energies of 22 transition metals missed by 0.4 eV per atom on average, and a compound carries its elements' errors in proportion."], "caution": "Some of these results are doubtful; see the notes after them.", "structure": {"origin_choice": 2, "cell": {"a": 9.369, "c": 6.943}, "sites": [["Ba", "8g", 0.25, 0.0242, 0.5767], ["Ti", "2a", 0.75, 0.25, 0.75], ["As", "8g", 0.25, 0.5293, 0.0527]], "relaxed_in": "r²SCAN+rVV10", "before_relaxation": {"source": "a calculated one from the Alexandria database", "space_group": "P4_2/nmc", "origin_choice": 2, "cell": {"a": 9.465, "c": 7.027}, "sites": [["Ba", "8g", 0.25, 0.0238, 0.5767], ["Ti", "2a", 0.75, 0.25, 0.75], ["As", "8g", 0.25, 0.5299, 0.0526]]}}, "values": {"formation_energy_eV_per_atom": -1.337, "energy_above_hull_meV_per_atom": 23, "cohesive_energy_eV_per_atom": 4.23, "band_gap_eV": 0.91, "gap_is_direct": false, "least_direct_gap_eV": 0.96, "density_g_per_cm3": 4.89, "volume_Å3_per_atom": 33.86, "magnetic_order": "none", "dimensions_of_bonding": 3, "is_polar": false, "nearest_neighbours_Å": {"Ti–As": 2.48, "Ba–As": 3.34}, "neighbours": {"Ba": "6 As at 3.34 to 3.67 Å and 1 Ti at 3.43 Å [BaAs₆ octahedron, angles 69 to 102°]", "Ti": "4 As at 2.48 Å [TiAs₄ tetrahedron]", "As": "1 Ti at 2.48 Å and 6 Ba at 3.34 to 3.67 Å"}, "lowest_mixture_of_other_formulas": [{"formula": "Ba5As4", "space_group": "Cmce", "share_of_atoms": 0.8, "formation_energy_eV_per_atom": -1.375, "structure_is_by_analogy": true}, {"formula": "Ti3As2", "space_group": "Pnma", "share_of_atoms": 0.111, "formation_energy_eV_per_atom": -1.044, "structure_is_by_analogy": true}, {"formula": "TiAs", "space_group": "P6_3/mmc", "share_of_atoms": 0.089, "formation_energy_eV_per_atom": -1.082, "structure_is_from": "the Materials Project"}], "energy_above_that_mixture_meV_per_atom": -25}, "measured": ["Measured on Ba4TiAs4 (P-43n): volume 33.94 Å³/atom (diffraction)."], "notes_on_the_results": {"notes": ["Through its 6 As, Ba shares a face with 1 Ti, edges with 12 Ba, and corners with 6 Ba (Ba–As–Ba 163 to 164°) and 3 Ti. Through its 4 As, Ti shares faces with 4 Ba, and corners with 12 Ba.", "The formation energy is relative to bcc Ba, ω-Ti (lower in r²SCAN+rVV10 than its usual form) and grey As.", "The crystal lies 23 meV per atom above another structure of this formula, a measured one (COD 1536175) in space group P-43n. That structure has a formation energy of −1.360 eV per atom and 33.8 Å³ per atom, and is listed with 72 atoms in its primitive cell. On its own mesh of k-points, that structure's gap is 1.3 eV in r²SCAN+rVV10.", "No moments survive from a start with parallel spins.", "The band gap is indirect, from Γ to a point near k = (0, 0, 0.15). At their nearest, the two edges' k-points lie 0.13 Å⁻¹ apart. The least direct gap lies at a point near k = (0, 0, 0.09). Here k is in the reciprocal axes of the conventional cell.", "At its size, the gap in r²SCAN+rVV10 is typically 20 to 40% too narrow, by our tests, and can be under half the real one."], "on_the_method": {"known_error": "On compounds with a large volume per atom in our tests, it missed measured formation enthalpies by 0.06 eV per atom and volumes by 1.7% on average. Its competing phases and elements may have used any of our builds. Put on one zero, their energies agreed within 0.13 meV per atom in nine of ten, but about one magnetic run in fifty ended in another state."}}, "run_times": {"relaxation_and_ground_state": ["The learned potential PET-MAD, first guess at the structure, which DFT may not use (18 atoms): 15 s on 4 vCPUs (AMD EPYC).", "r²SCAN+rVV10 single point, 2 runs (18 atoms): 26 s (16 k-points, spin-polarised) and 27 s (72 k-points) on 4 vCPUs (AMD EPYC).", "r²SCAN+rVV10 relaxation (18 atoms, 16 k-points, 5 steps): 7 s on 16 vCPUs (AMD EPYC).", "r²SCAN+rVV10 single point with band energies, 4 runs (18 atoms, 54 k-points): from 8 s (bands at 9 k-points) to 14 s (bands at 44 k-points) on 16 vCPUs (AMD EPYC), summing to 43 s.", "Together these used 18 vCPU-minutes."]}}